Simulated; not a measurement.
{"title": "F* + H* → HF(g), at the two atoms of one dimer (Si–F and Si–H) on otherwise Cl-covered Si(001)-2×1", "sort": "recombinative desorption", "process": "epitaxy on Si from the vapour, or its doping, pretreatment or contamination", "equation": "F* + H* → HF(g)", "surface": "Cl-covered Si(001)-2×1: rows of dimers, eight to a cell. Each dangling bond bears Cl, except at the reacting site. The site is the two atoms of one dimer (Si and Si), of which the first bears F and the second H. In the equation, * marks a group on the surface.", "series": [{"series": "recombinative desorption, as the reaction changes (crystal: Si; face: (001)-2×1; cover of the other sites: Cl; site: the two atoms of one dimer)", "what_changes": "the reaction", "here": "F* + H* → HF(g), at the two atoms of one dimer (Si–F and Si–H)"}, {"series": "recombinative desorption, as the cover of the other sites changes (reaction: F* + H* → HF(g); crystal: Si; face: (001)-2×1; at the two atoms of one dimer (Si–F and Si–H))", "what_changes": "the cover of the other sites", "here": "Cl"}, {"series": "recombinative desorption, as the crystal changes (reaction: F* + H* → HF(g); face: (001)-2×1; cover of the other sites: Cl; site: the two atoms of one dimer)", "what_changes": "the crystal", "here": "Si, at the two atoms of one dimer (Si–F and Si–H)"}, {"series": "recombinative desorption, as the site's atoms change (reaction: F* + H* → HF(g); crystal: Si; face: (001)-2×1; cover of the other sites: Cl; site: the two atoms of one dimer)", "what_changes": "the site's atoms", "here": "at the two atoms of one dimer (Si–F and Si–H)"}], "method": {"slab": "The slab has 7 atomic layers, and was built at the bulk's r²SCAN+rVV10 lattice constants. Its lowest two layers are held, as is the underside's ending of H. The top's reconstruction and cover were chosen, and weren't tested against others. For this record DFT relaxed all but the 64 held atoms of the slab's 160 (Si₁₁₂H₃₃Cl₁₄F), in a periodic cell of 15.37 by 15.37 Å at 90° (2.36 nm²) that is 25 Å high. Any DFT that went into making the slab beforehand, as for its lattice constants, was done in our DFT code, another plane-wave PAW code.", "dft": "Plane-wave PAW DFT in VASP 6.6.1, with a cutoff of 500 eV, the single k-point (0.25, 0.25), Gaussian smearing of 0.02 eV and a dipole correction. Each gas is one molecule in a box, at the same cutoff. The PAW datasets are VASP's Cl_h, F_GW_new, H_GW and Si, whose projectors are applied in real space on slabs. Structures were converged on r²SCAN+rVV10's own forces, to 0.03 eV/Å unless a doubt says otherwise, by our optimiser, in which a learned potential only chooses the next point. Each energy is then a single point from a fresh start, with its total moment held at a whole number. Where a closed shell on a slab had orbitals that polarise easily, or a narrow gap, a start with opposed moments was tried too, and a triplet if that won, if the gap was narrow or, in r²SCAN+rVV10, if one atom had filled and empty levels close together. A molecule with a small gap was tried at other total moments. Other methods began from r²SCAN+rVV10's moments, and on a slab kept an open shell's total. The lowest state is given, and that search can miss a lower one. The values in HSE06-D3(BJ), rev-vdW-DF2 and RPBE are such single points on r²SCAN+rVV10's structures, and not those methods' own minima or saddles. RPBE has no dispersion term, so can put a state that dispersion binds, as it does a large adsorbed molecule, far too high. Short launches in RPBE start each run, seed its spins, and print the charges of r²SCAN+rVV10's orbitals, which they then hold still. Their energies and forces, of which VASP can warn, aren't used.", "search": "Paths were searched with the potential PET-MAD (PET-MAD-S 1.6, learned from r²SCAN without spin), with D3(BJ) added. From 3 choices of reacting atoms it relaxed 95 poses with the bonds half made, tried to climb from 3 of them to saddles, and drove the bonds from 10 other starts, and found 11 paths, repeats included. One of the lowest paths was then tried in DFT. Each saddle has a negative curvature in DFT, and was followed down on both sides. A lower path, or another reaction altogether, may exist.", "clusters": "A value “on a cluster” is the slab's in HSE06-D3(BJ), plus the named method's less HSE06-D3(BJ)'s on H13FSi9, which is cut from each structure around the reacting atoms, with H on its 12 cut bonds. A gas is its own cluster. Those runs are PySCF's, all-electron and scalar-relativistic (X2C), with density fitting and no counterpoise correction. The functionals are in x2c-TZVPPall with added diffuse functions, and the VV10 and rVV10 terms are evaluated on densities that were converged without them. CCSD(T) is on restricted Hartree–Fock orbitals in x2c-TZVPPall, with a frozen core, and without the empty natural orbitals that MP2 and HSE06 hardly fill. MP2 adds those orbitals and the step to x2c-QZVPPall with diffuse functions, without extrapolating. Whatever the cluster leaves out, such as most of a molecule's binding by dispersion, stays the hybrid's. As a test of the cut, the change from r²SCAN+rVV10 to HSE06-D3(BJ) in the barrier differs by 0.02 eV between cluster and slab, or 1% of that value. In six other cases, ωB97M-V's values on a cluster lay a mean 0.07 eV (6%) from its values on the whole slab in our DFT code, mostly binding more, and 0.19 eV (25%) for one adsorption.", "zero_point_terms": "They are harmonic, from the vibrations of 8 atoms at and around the reacting bonds, with all the others held. Each is for r²SCAN+rVV10's own states, and needn't suit a method whose value is between others. DFT's are from central differences of 0.03 Å, which soften the turning of an X–H, so that a free H₂'s or HF's reads up to about 200i cm⁻¹. "}, "known_errors": ["This sort of step missed our check against measurements. Against 6 measured barriers to the desorption of H₂ from Si, Ge and diamond, and of HCl and HBr from Ge, with zero-point terms added and the lowest of our mechanisms for each, r²SCAN+rVV10 was off by 0.33 eV on average (15% of their mean size), and too high in 4. On the same structures the error was 0.34 eV (15%) in HSE06-D3(BJ), 0.43 eV (19%) in rev-vdW-DF2, 0.49 eV (21%) in RPBE. Of 8 differences over 0.3 eV between those cases, r²SCAN+rVV10 had the right sign in 8, and was off by 0.63 eV (39%) on average. Most of the references rest on desorption peaks with an assumed prefactor, and are uncertain by about 15%. The largest misses, on diamond, are each for one mechanism. These checks, and any counts of repeated searches, are from calculations in our DFT code, another code. On our DFT code's structures for 81 cases, VASP's barriers and energies differed from that code's by a mean 0.016 eV in r²SCAN+rVV10 (1.4% of their mean size), by 0.009 eV or less in HSE06-D3(BJ) and RPBE (under 1%), and by 0.031 eV in rev-vdW-DF2 (3%). In the 38 quickest of 64 cases that were repeated whole, r²SCAN+rVV10's values differed by a median 0.013 eV (1%). But three of those searches ended with another path or site, and had values up to fourfold, or 1.5 eV, apart.", "In 94 random steps of this kind, a second search with two to four times the tries found a path more than 0.1 eV lower, or one with no barrier, in 6, where barriers averaged 1.0 eV. Six slower ones hadn't ended, and neither search can find a mechanism that wasn't among its routes.", "In our DFT code, a finer k-mesh moved barriers and reaction energies by under 0.01 eV on average (under 1%), and by 0.17 eV at most.", "Energies are electronic ones, extrapolated to no smearing, with no zero-point, thermal or entropy terms and no spin–orbit coupling. They hold for this slab and coverage, and the slab's size wasn't varied for this case."], "doubts": ["Some of these results are doubtful; see the notes after them."], "reacting_bonds": {"site_and_mechanism": "the two groups join and leave", "bonds_to_form": ["F159–H160"], "bonds_to_break": ["Si12–H160"], "bonds_free_to_break_or_stay": ["Si11–F159"]}, "outcome": "One saddle was found on the path. The path's largest rise is from the surface before the step to the products apart.", "values": [{"quantity": "barrier", "definition": "The energy of the saddle less that of the surface before the step.", "eV": {"r²SCAN+rVV10": 2.85, "CCSD(T) on a cluster": 2.88, "HSE06-D3(BJ)": 2.73, "rev-vdW-DF2": 2.58, "RPBE": 2.58, "ωB97M-V on a cluster": 2.82}, "agreement": "The slab's 3 methods with dispersion span 0.27 eV, or 9% of r²SCAN+rVV10's value.", "zero_point_term_to_add_eV": {"r²SCAN+rVV10": 0.0}}, {"quantity": "reverse barrier", "definition": "The energy of the saddle less that of the path's end.", "eV": {"r²SCAN+rVV10": 0.15, "CCSD(T) on a cluster": 0.12, "HSE06-D3(BJ)": 0.12, "rev-vdW-DF2": 0.17, "RPBE": 0.08, "ωB97M-V on a cluster": 0.14}, "agreement": "The slab's 3 methods with dispersion span 0.05 eV, or 33% of r²SCAN+rVV10's value.", "zero_point_term_to_add_eV": {"r²SCAN+rVV10": -0.02}}, {"quantity": "largest rise", "definition": "Each method's own largest rise from one state to a later one, between the reactants and the products, among the states that it calculated. In r²SCAN+rVV10 it's from the surface before the step to the products apart.", "eV": {"r²SCAN+rVV10": 3.24, "CCSD(T) on a cluster": 3.12, "HSE06-D3(BJ)": 3.03, "rev-vdW-DF2": 2.92, "RPBE": 2.66, "ωB97M-V on a cluster": 3.23}, "agreement": "The slab's 3 methods with dispersion span 0.32 eV, or 10% of r²SCAN+rVV10's value.", "zero_point_term_to_add_eV": {"r²SCAN+rVV10": -0.04}}, {"quantity": "reaction energy", "definition": "The energy of the products apart less that of the surface before the step. It's negative where the step releases energy. The surface after is the lowest of 3 relaxed forms.", "eV": {"r²SCAN+rVV10": 3.24, "CCSD(T) on a cluster": 3.12, "HSE06-D3(BJ)": 3.03, "rev-vdW-DF2": 2.92, "RPBE": 2.66, "ωB97M-V on a cluster": 3.23}, "agreement": "The slab's 3 methods with dispersion agree on the sign, and span 0.32 eV, or 10% of r²SCAN+rVV10's value. RPBE, without dispersion, has the same sign as r²SCAN+rVV10.", "zero_point_term_to_add_eV": {"r²SCAN+rVV10": -0.04}}, {"quantity": "reaction energy before anything leaves", "definition": "The energy of the path's end less that of the surface before the step.", "eV": {"r²SCAN+rVV10": 2.71, "CCSD(T) on a cluster": 2.75, "HSE06-D3(BJ)": 2.61, "rev-vdW-DF2": 2.41, "RPBE": 2.5, "ωB97M-V on a cluster": 2.68}, "agreement": "The slab's 3 methods with dispersion agree on the sign, and span 0.30 eV, or 11% of r²SCAN+rVV10's value. RPBE, without dispersion, has the same sign as r²SCAN+rVV10.", "zero_point_term_to_add_eV": {"r²SCAN+rVV10": 0.02}}, {"quantity": "desorption energy of what leaves", "definition": "The energy of the products apart less that of the path's end. It includes the surface's relaxation afterwards, and no barrier to it was searched for.", "eV": {"r²SCAN+rVV10": 0.53, "CCSD(T) on a cluster": 0.37, "HSE06-D3(BJ)": 0.42, "rev-vdW-DF2": 0.51, "RPBE": 0.17, "ωB97M-V on a cluster": 0.55}, "agreement": "The slab's 3 methods with dispersion agree on the sign, and span 0.11 eV, or 21% of r²SCAN+rVV10's value. RPBE, without dispersion, has the same sign as r²SCAN+rVV10.", "zero_point_term_to_add_eV": {"r²SCAN+rVV10": -0.06}}], "rate_constants": {"about": "log₁₀ of rates in s⁻¹ over one saddle at one site, by harmonic transition-state theory. Each takes its method's energies, and r²SCAN+rVV10's quantum vibrations of the atoms that the zero-point terms cover, with those under 50 cm⁻¹ raised to that. The spread is that of the methods with dispersion. It isn't the whole error, since tunnelling, other paths, anharmonic motion and the other atoms' entropy are left out. None is given where a barrier is too low for the theory, or from a molecule that the method binds by under 3kT. They haven't been checked against measurements, and aren't rates of growth or etching.", "tables": [{"of": "From the surface before the step over the saddle. The products lie above this saddle, so the whole step can be far slower.", "rates": [{"celsius": 400, "log10_per_second": {"r²SCAN+rVV10": -7.4, "CCSD(T) on a cluster": -7.6, "HSE06-D3(BJ)": -6.4, "rev-vdW-DF2": -5.3, "RPBE": -5.4, "ωB97M-V on a cluster": -7.1}, "spread_in_decades": 2.3}, {"celsius": 600, "log10_per_second": {"r²SCAN+rVV10": -2.4, "CCSD(T) on a cluster": -2.5, "HSE06-D3(BJ)": -1.6, "rev-vdW-DF2": -0.8, "RPBE": -0.8, "ωB97M-V on a cluster": -2.2}, "spread_in_decades": 1.7}, {"celsius": 800, "log10_per_second": {"r²SCAN+rVV10": 0.8, "CCSD(T) on a cluster": 0.6, "HSE06-D3(BJ)": 1.4, "rev-vdW-DF2": 2.1, "RPBE": 2.0, "ωB97M-V on a cluster": 0.9}, "spread_in_decades": 1.5}, {"celsius": 1000, "log10_per_second": {"r²SCAN+rVV10": 2.9, "CCSD(T) on a cluster": 2.8, "HSE06-D3(BJ)": 3.4, "rev-vdW-DF2": 4.0, "RPBE": 4.0, "ωB97M-V on a cluster": 3.1}, "spread_in_decades": 1.2}]}]}, "notes": ["HSE06-D3(BJ)'s exact exchange is on VASP's coarser grid (PRECFOCK = Fast). "], "states": {"about": "All of these are r²SCAN+rVV10's, unless a key names another method. An atom's number is its place in the cell, and a bonded neighbour is any atom within about 1.3 times the sum of the covalent radii, which at a saddle can be a mere contact. Energies count from the surface before the step, with any arriving gas far away. An imaginary wavenumber is from DFT's curvature along a direction that the optimiser's model gave, so its size is roughly a lower limit. Stiff vibrations are the harmonic ones above 1300 cm⁻¹, of the atoms around the reacting bonds alone. A slab's gap and edges are those of the whole thin slab at its k-points, surface states and underside included, so they aren't the material's own. Those points omit Γ, so they can overstate even the slab's gap, and serve only to compare states. Where a molecule has no bound empty level, its LUMO is a state of its box. The dipole is the whole cell's, and is positive where its positive end is on top. Bader's charges are left out where their basins were doubtful, and on a slab with covalent bonds between like atoms, where their signs can mislead. Hirshfeld's are on another scale, and are usually several times smaller. ", "in_order": [{"state": "the surface before the step", "is": "a minimum", "energy_eV": 0.0, "lengths_Å": {"F159–H160": 3.52, "Si12–H160": 1.49, "Si11–F159": 1.61}, "stiff_vibrations_per_cm": [2185], "bonded_neighbours_Å": {"Si11": "F159 1.61, Si23 2.36, Si27 2.36, Si12 2.41", "Si12": "H160 1.49, Si24 2.35, Si28 2.35, Si11 2.41", "F159": "Si11 1.61", "H160": "Si12 1.49"}, "hirshfeld_charges_e": {"Si11": 0.19, "Si12": 0.07, "F159": -0.19, "H160": -0.06}, "gap_eV": {"r²SCAN+rVV10": 1.84, "HSE06-D3(BJ)": 2.29}, "band_edges_from_the_vacuum_eV": {"r²SCAN+rVV10": {"highest_filled": -6.35, "lowest_empty": -4.51}, "HSE06-D3(BJ)": {"highest_filled": -6.66, "lowest_empty": -4.38}}, "dipole_e_Å": -1.14}, {"state": "the path's start", "is": "a minimum", "energy_eV": 0.0, "lengths_Å": {"F159–H160": 3.52, "Si12–H160": 1.49, "Si11–F159": 1.61}}, {"state": "the saddle", "is": "a saddle", "energy_eV": 2.85, "lengths_Å": {"F159–H160": 0.94, "Si12–H160": 3.28, "Si11–F159": 2.22}, "angles_deg": {"Si12–H160–F159": 94, "Si11–F159–H160": 107}, "imaginary_wavenumber_per_cm": 212, "stiff_vibrations_per_cm": [3792], "bonded_neighbours_Å": {"Si11": "F159 2.22, Si27 2.33, Si23 2.34, Si12 2.34", "Si12": "Si11 2.34, Si24 2.39, Si28 2.39", "F159": "H160 0.94, Si11 2.22", "H160": "F159 0.94"}, "hirshfeld_charges_e": {"Si11": 0.12, "Si12": -0.1, "F159": -0.08, "H160": 0.23}, "gap_eV": {"r²SCAN+rVV10": 1.47, "HSE06-D3(BJ)": 1.86}, "dipole_e_Å": -0.88}, {"state": "the path's end", "is": "a minimum", "energy_eV": 2.71, "lengths_Å": {"F159–H160": 0.99, "Si12–H160": 3.79, "Si11–F159": 2.02}, "stiff_vibrations_per_cm": [2790], "bonded_neighbours_Å": {"Si11": "F159 2.02, Si23 2.34, Si27 2.36, Si12 2.36", "Si12": "Si11 2.36, Si24 2.39, Si28 2.39", "F159": "H160 0.99, Si11 2.02", "H160": "F159 0.99"}, "hirshfeld_charges_e": {"Si11": 0.13, "Si12": -0.09, "F159": -0.07, "H160": 0.14}, "gap_eV": {"r²SCAN+rVV10": 1.41, "HSE06-D3(BJ)": 1.79}, "dipole_e_Å": -0.96}, {"state": "the surface after the step", "is": "a minimum", "bonded_neighbours_Å": {"Si11": "Si12 2.30, Si27 2.38, Si23 2.38", "Si12": "Si11 2.30, Si24 2.33, Si28 2.33"}, "hirshfeld_charges_e": {"Si11": -0.05, "Si12": 0.11}, "gap_eV": {"r²SCAN+rVV10": 1.16, "HSE06-D3(BJ)": 1.55}, "band_edges_from_the_vacuum_eV": {"r²SCAN+rVV10": {"highest_filled": -6.06, "lowest_empty": -4.9}, "HSE06-D3(BJ)": {"highest_filled": -6.3, "lowest_empty": -4.75}}, "dipole_e_Å": -1.1}, {"state": "the leaving gas", "is": "a molecule of HF", "lengths_Å": {"F159–H160": 0.92}, "stiff_vibrations_per_cm": [4059], "bonded_neighbours_Å": {"F159": "H160 0.92", "H160": "F159 0.92"}, "hirshfeld_charges_e": {"F159": -0.22, "H160": 0.22}, "homo_lumo_gap_eV": {"r²SCAN+rVV10": 9.72, "HSE06-D3(BJ)": 10.73}}]}, "structures": {"about": "Positions in Å of the reacting groups and the atoms that hold them, with the vacuum along +z. The slab is periodic in its plane, so two bonded atoms may be printed a cell apart. The minima and saddles are r²SCAN+rVV10's.", "the path's start": "Si11 8.42 7.69 14.97; Si12 10.83 7.69 14.99; Si23 7.78 5.77 13.76; Si24 11.43 5.78 13.76; Si27 7.78 9.61 13.76; Si28 11.43 9.60 13.76; F159 7.84 7.69 16.47; H160 11.36 7.69 16.39", "the saddle": "Si11 8.72 7.69 14.63; Si12 10.97 7.68 15.26; Si23 7.80 5.74 13.72; Si24 11.42 5.85 13.79; Si27 7.79 9.64 13.75; Si28 11.41 9.53 13.81; F159 7.80 7.58 16.66; H160 8.39 7.11 17.20", "the path's end": "Si11 8.69 7.64 14.73; Si12 10.99 7.68 15.28; Si23 7.82 5.77 13.62; Si24 11.43 5.87 13.79; Si27 7.79 9.60 13.80; Si28 11.41 9.52 13.81; F159 7.78 7.23 16.50; H160 7.75 6.26 16.68"}, "notes_on_the_results": {"doubts": ["At the saddle none of the step's own bonds is clearly forming or breaking: each is either well beyond a bond's length or little changed by the unstable mode, in which H160 moves most. So it's either a very loose saddle or that of another motion on the way, such as a group's turning. Values that rest on it are this path's, and a better path may lie lower."]}, "run_times": ["relaxations with the learned potential PET-MAD and D3(BJ) (160 atoms): 40 s on 8 vCPUs (AMD EPYC).", "search for the step's paths with the learned potential PET-MAD and D3(BJ) (160 atoms): 2,415 s on 16 vCPUs (AMD EPYC).", "single points of a molecule or a capped cluster in HSE06-D3(BJ), ωB97M-V, r²SCAN+rVV10, in a triple-zeta basis, in PySCF, 3 runs (23 atoms): 172 to 221 s each on 16 vCPUs (AMD EPYC).", "CCSD(T) of a molecule or a capped cluster in a triple-zeta basis, with MP2 in a quadruple-zeta one, in PySCF, 4 runs (21 to 23 atoms): 506 to 1,773 s each on 16 vCPUs (AMD EPYC, Intel Xeon).", "single points of a molecule or a capped cluster in HSE06-D3(BJ), ωB97M-V, r²SCAN+rVV10, in a triple-zeta basis, in PySCF, 2 runs (2 to 21 atoms): 8 to 251 s each on 8 vCPUs (AMD EPYC, Intel Xeon).", "CCSD(T) of a molecule or a capped cluster in a triple-zeta basis, with MP2 in a quadruple-zeta one, in PySCF (2 atoms): 5 s on 8 vCPUs (Intel Xeon)."]}